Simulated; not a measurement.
{"series": "The ions of TiCp(OH)ₙ, in the gas", "what_changes": "the number of OH ligands, n", "about": "These values are gathered from the members' own records, and the series may have further members that aren't given here. A pair of members is compared in the methods that have both. The methods disagree on it if two put it in opposite orders, each by more than any stated margin, and it's otherwise too close to tell if one is within that margin. Signs are counted likewise. A percentage is null where the mean size is within the margin. Agreement between methods doesn't show that they're right.", "quantities": [{"quantity": "the vertical ionisation energy, in eV", "methods_and_checks": ["Single points in PySCF, in a triple-zeta basis with diffuse functions (quadruple zeta for CCSD(T)), on ωB97X-D3(BJ) structures, with a shared spin–orbit shift and, unless the value is vertical, zero-point energy. A member may never have been made. The check that follows covers only the members that are marked as within it. On 24 measured vertical ionisation energies of transition metals' compounds (d⁰ and d¹⁰ halides and oxides, metallocenes and two carbonyls), ωB97M-V is off by a mean of 0.22 eV (2.3%), which passes the limit of 5% that was set beforehand, as do its trends."], "members": [{"member": "TiCp", "note": "The doublet of TiCp lies too close to its quartet to be sure of its spin.", "ωB97M-V": 5.48, "PBE0-D3(BJ)": 5.58, "r²SCAN-D4": 5.6, "B2GP-PLYP-D3(BJ)": 5.58, "CCSD(T)": 5.68}, {"member": "TiCp(OH)", "ωB97M-V": 6.18, "PBE0-D3(BJ)": 6.18, "r²SCAN-D4": 6.21, "B2GP-PLYP-D3(BJ)": 6.15, "CCSD(T)": 6.24}, {"member": "TiCp(OH)2", "ωB97M-V": 7.02, "PBE0-D3(BJ)": 6.9, "r²SCAN-D4": 6.68, "B2GP-PLYP-D3(BJ)": 6.69, "CCSD(T)": 6.81}, {"member": "TiCp(OH)3", "ωB97M-V": 9.14, "PBE0-D3(BJ)": 9.01, "r²SCAN-D4": 8.83, "B2GP-PLYP-D3(BJ)": 9.14}], "agreement": {"margin": 0.05, "all methods": {"on_each_member's_sign": {"agree": 4, "disagree": 0}, "on_each_pair's_order": {"agree": 6, "disagree": 0}}, "PBE0-D3(BJ) against ωB97M-V": {"on_each_member's_sign": {"agree": 4, "disagree": 0}, "on_each_pair's_order": {"agree": 6, "disagree": 0}, "mean_difference": -0.0375, "mean_absolute_difference_as_percent_of_the_mean_size": 1.3, "mean_absolute_difference_in_changes_between_members_as_percent_of_their_mean_size": 6.9}, "r²SCAN-D4 against ωB97M-V": {"on_each_member's_sign": {"agree": 4, "disagree": 0}, "on_each_pair's_order": {"agree": 6, "disagree": 0}, "mean_difference": -0.125, "mean_absolute_difference_as_percent_of_the_mean_size": 2.9, "mean_absolute_difference_in_changes_between_members_as_percent_of_their_mean_size": 14.6}, "B2GP-PLYP-D3(BJ) against ωB97M-V": {"on_each_member's_sign": {"agree": 4, "disagree": 0}, "on_each_pair's_order": {"agree": 6, "disagree": 0}, "mean_difference": -0.065, "mean_absolute_difference_as_percent_of_the_mean_size": 1.7, "mean_absolute_difference_in_changes_between_members_as_percent_of_their_mean_size": 11.2}, "CCSD(T) against ωB97M-V": {"on_each_member's_sign": {"agree": 3, "disagree": 0}, "on_each_pair's_order": {"agree": 3, "disagree": 0}, "mean_difference": 0.0167, "mean_absolute_difference_as_percent_of_the_mean_size": 2.5, "mean_absolute_difference_in_changes_between_members_as_percent_of_their_mean_size": 26.6}}}, {"quantity": "the adiabatic ionisation energy, in eV", "methods_and_checks": ["Single points in PySCF, in a triple-zeta basis with diffuse functions (quadruple zeta for CCSD(T)), on ωB97X-D3(BJ) structures, with a shared spin–orbit shift and, unless the value is vertical, zero-point energy. A member may never have been made. Each ion has the lowest form that any start reached. Other isomers weren't searched for, and may lie lower. The check that follows covers only the members that are marked as within it. On 23 measured adiabatic ionisation energies of transition metals' compounds (small oxides, carbonyls, Cp compounds and three monofluorides), ωB97M-V is off by a mean of 0.22 eV (2.9%), which passes the limit of 5% that was set beforehand, as do its trends."], "members": [{"member": "TiCp", "note": "The doublet of TiCp lies too close to its quartet to be sure of its spin.", "ωB97M-V": 5.41, "PBE0-D3(BJ)": 5.5, "r²SCAN-D4": 5.53, "B2GP-PLYP-D3(BJ)": 5.52, "CCSD(T)": 5.58}, {"member": "TiCp(OH)", "ωB97M-V": 6.08, "PBE0-D3(BJ)": 6.06, "r²SCAN-D4": 6.1, "B2GP-PLYP-D3(BJ)": 6.06, "CCSD(T)": 6.11}, {"member": "TiCp(OH)2", "ωB97M-V": 6.86, "PBE0-D3(BJ)": 6.74, "r²SCAN-D4": 6.58, "B2GP-PLYP-D3(BJ)": 6.58, "CCSD(T)": 6.67}, {"member": "TiCp(OH)3", "ωB97M-V": 8.28, "PBE0-D3(BJ)": 8.21, "r²SCAN-D4": 8.12, "B2GP-PLYP-D3(BJ)": 8.31}], "agreement": {"margin": 0.05, "all methods": {"on_each_member's_sign": {"agree": 4, "disagree": 0}, "on_each_pair's_order": {"agree": 6, "disagree": 0}}, "PBE0-D3(BJ) against ωB97M-V": {"on_each_member's_sign": {"agree": 4, "disagree": 0}, "on_each_pair's_order": {"agree": 6, "disagree": 0}, "mean_difference": -0.03, "mean_absolute_difference_as_percent_of_the_mean_size": 1.1, "mean_absolute_difference_in_changes_between_members_as_percent_of_their_mean_size": 7.2}, "r²SCAN-D4 against ωB97M-V": {"on_each_member's_sign": {"agree": 4, "disagree": 0}, "on_each_pair's_order": {"agree": 6, "disagree": 0}, "mean_difference": -0.075, "mean_absolute_difference_as_percent_of_the_mean_size": 2.2, "mean_absolute_difference_in_changes_between_members_as_percent_of_their_mean_size": 14.7}, "B2GP-PLYP-D3(BJ) against ωB97M-V": {"on_each_member's_sign": {"agree": 4, "disagree": 0}, "on_each_pair's_order": {"agree": 6, "disagree": 0}, "mean_difference": -0.04, "mean_absolute_difference_as_percent_of_the_mean_size": 1.7, "mean_absolute_difference_in_changes_between_members_as_percent_of_their_mean_size": 13.0}, "CCSD(T) against ωB97M-V": {"on_each_member's_sign": {"agree": 3, "disagree": 0}, "on_each_pair's_order": {"agree": 3, "disagree": 0}, "mean_difference": 0.00333, "mean_absolute_difference_as_percent_of_the_mean_size": 2.1, "mean_absolute_difference_in_changes_between_members_as_percent_of_their_mean_size": 24.8}}}, {"quantity": "the adiabatic electron affinity, in eV", "methods_and_checks": ["Single points in PySCF, in a triple-zeta basis with diffuse functions (quadruple zeta for CCSD(T)), on ωB97X-D3(BJ) structures, with a shared spin–orbit shift and, unless the value is vertical, zero-point energy. A member may never have been made. Each ion has the lowest form that any start reached. Other isomers weren't searched for, and may lie lower. The check that follows covers only the members that are marked as within it. On 36 measured adiabatic electron affinities of transition metals' compounds (mostly oxides and carbonyls, with only two halides), ωB97M-V is off by a mean of 0.20 eV (9.8%), which passes the limit of 12% that was set beforehand, as do its trends."], "members": [{"member": "TiCp", "note": "The methods disagree on the spin of TiCp⁻: the quintet is lower in PBE0-D3(BJ) and r²SCAN-D4, by up to 0.15 eV. The relaxed TiCp⁻ is taken as the triplet in every method. The doublet of TiCp lies too close to its quartet to be sure of its spin. Its own record has more doubts.", "ωB97M-V": 0.54, "PBE0-D3(BJ)": 0.33, "r²SCAN-D4": 0.38, "B2GP-PLYP-D3(BJ)": 0.44, "CCSD(T)": 0.59}, {"member": "TiCp(OH)", "note": "The lowest form found of TiCp(OH)⁻ doesn't hold its electron in ωB97M-V."}, {"member": "TiCp(OH)2", "note": "The singlet of TiCp(OH)2⁻ lies too close to its triplet to be sure of its spin.", "ωB97M-V": 0.01, "PBE0-D3(BJ)": 0.0, "r²SCAN-D4": -0.01, "B2GP-PLYP-D3(BJ)": -0.1, "CCSD(T)": -0.09}, {"member": "TiCp(OH)3", "ωB97M-V": 0.72, "PBE0-D3(BJ)": 0.52, "r²SCAN-D4": 0.29, "B2GP-PLYP-D3(BJ)": 0.43}], "agreement": {"margin": 0.05, "all methods": {"on_each_member's_sign": {"agree": 2, "disagree": 0, "too_close_to_tell": 1}, "on_each_pair's_order": {"agree": 2, "disagree": 1}}, "PBE0-D3(BJ) against ωB97M-V": {"on_each_member's_sign": {"agree": 2, "disagree": 0, "too_close_to_tell": 1}, "on_each_pair's_order": {"agree": 3, "disagree": 0}, "mean_difference": -0.14, "mean_absolute_difference_as_percent_of_the_mean_size": 33.1, "mean_absolute_difference_in_changes_between_members_as_percent_of_their_mean_size": 28.2}, "r²SCAN-D4 against ωB97M-V": {"on_each_member's_sign": {"agree": 2, "disagree": 0, "too_close_to_tell": 1}, "on_each_pair's_order": {"agree": 2, "disagree": 1}, "mean_difference": -0.203, "mean_absolute_difference_as_percent_of_the_mean_size": 48.0, "mean_absolute_difference_in_changes_between_members_as_percent_of_their_mean_size": 57.7}, "B2GP-PLYP-D3(BJ) against ωB97M-V": {"on_each_member's_sign": {"agree": 2, "disagree": 0, "too_close_to_tell": 1}, "on_each_pair's_order": {"agree": 2, "disagree": 0, "too_close_to_tell": 1}, "mean_difference": -0.167, "mean_absolute_difference_as_percent_of_the_mean_size": 39.4, "mean_absolute_difference_in_changes_between_members_as_percent_of_their_mean_size": 26.8}, "CCSD(T) against ωB97M-V": {"on_each_member's_sign": {"agree": 1, "disagree": 0, "too_close_to_tell": 1}, "on_each_pair's_order": {"agree": 1, "disagree": 0}, "mean_difference": -0.025, "mean_absolute_difference_as_percent_of_the_mean_size": 27.3, "mean_absolute_difference_in_changes_between_members_as_percent_of_their_mean_size": 28.3}}}, {"quantity": "the peak of the total cross section for ionisation by electrons, in Å²", "methods_and_checks": ["The binary-encounter-Bethe (BEB) model, on PySCF's Hartree–Fock orbitals with its threshold moved to DFT's ionisation energy, or on G₀W₀'s levels from ωB97X-D3(BJ). Both have core potentials beyond Ne. On 1 measured peak cross section of a transition metal's compound, BEB on Hartree–Fock's levels is off by 0.30 Å² (2.0%), but that is too few to judge."], "members": [{"member": "TiCp", "note": "The doublet of TiCp lies too close to its quartet to be sure of its spin.", "BEB on Hartree–Fock's levels": 15.2, "BEB on G₀W₀'s levels": 16.9}, {"member": "TiCp(OH)", "BEB on Hartree–Fock's levels": 16.3, "BEB on G₀W₀'s levels": 18.7}, {"member": "TiCp(OH)2", "BEB on Hartree–Fock's levels": 17.4, "BEB on G₀W₀'s levels": 20.0}, {"member": "TiCp(OH)3", "BEB on Hartree–Fock's levels": 18.4, "BEB on G₀W₀'s levels": 21.8}], "agreement": {"BEB on G₀W₀'s levels against BEB on Hartree–Fock's levels": {"on_each_member's_sign": {"agree": 4, "disagree": 0}, "on_each_pair's_order": {"agree": 6, "disagree": 0}, "mean_difference": 2.53, "mean_absolute_difference_as_percent_of_the_mean_size": 15.0, "mean_absolute_difference_in_changes_between_members_as_percent_of_their_mean_size": 49.5}}}, {"quantity": "the mean static electronic polarisability, in Å³", "methods_and_checks": ["ωB97M-V without its VV10 term, in PySCF, with all electrons in x2c-TZVPPall and diffuse functions. The polarisability is the electronic part alone, from the dipole in small static fields. The check that follows covers only the members that are marked as within it. On 16 measured polarisabilities (of hydrides, halides, three metallocenes and OsO4), ωB97M-V is off by a mean of 0.31 Å³ (3.6%), which passes the limit of 6% that was set beforehand, as do its trends."], "members": [{"member": "TiCp", "note": "It has no value, since the dipole didn't change linearly with the field. The doublet of TiCp lies too close to its quartet to be sure of its spin."}, {"member": "TiCp(OH)", "ωB97M-V": 13.7}, {"member": "TiCp(OH)2", "ωB97M-V": 13.6}, {"member": "TiCp(OH)3", "ωB97M-V": 14.8}]}]}